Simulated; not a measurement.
{"formula": "PuNbO6", "space_group": "R-3", "property": "electric field gradients and quadrupole couplings", "method": {"name": "r²SCAN+U (U = 1 eV on Pu)", "program": "dft", "known_error": "In our tests on 74 crystals, none a known magnet or with a U, 83 quadrupole couplings lay typically 10% from the measured ones, but small ones can be far off, and in four salts with nearly degenerate d orbitals Fe's Mössbauer splittings were mostly 1.6 to 3 times too large."}, "notes": ["The gradients are for atoms at rest. Vzz is the tensor's principal value of largest size. A coupling is the size of eQVzz/h, for the isotope's tabulated quadrupole moment Q (Stone, IAEA, INDC(NDS)-0833, 2021).", "Spin–orbit coupling is left out, which can move the gradients at and beside Pu. In our tests it moved some heavy elements' by next to nothing, and Bi's in Bi₂Se₃ by over half.", "The gradients are those of the magnetic state, whose order, uneven filling of the orbitals or slight distortion can give a site a gradient or an asymmetry that the structure's symmetry forbids. Where it makes a site's atoms differ, the largest is given. An NQR line leaves out the hyperfine field of that order, which would split it.", "The remaining notes are on the crystal's structure and ground state.", "With spin–orbit coupling a gap in r²SCAN+U is usually too narrow, so it needn't be nearer the real one than the gap without.", "r²SCAN+U can choose the wrong magnetic order, or give one to a crystal that really has none."], "caution": "The crystal's structure or ground state is in some doubt; see the notes after the results.", "values": {"sites": {"Pu": {"Vzz_1e21_V_per_m2": null}, "Nb": {"Vzz_1e21_V_per_m2": -0.8, "asymmetry": 0.08, "Vzz_axis": "along c", "isotope": "93Nb", "quadrupole_coupling_size_MHz": 6.18, "highest_NQR_line_MHz": 1.03}, "O": {"Vzz_1e21_V_per_m2": 5.5, "asymmetry": 0.04, "isotope": "17O", "quadrupole_coupling_size_MHz": 3.41, "highest_NQR_line_MHz": 1.02}}}, "structure": {"cell": {"a": 5.372, "c": 13.718}, "sites": [["Pu", "3a", 0, 0, 0], ["Nb", "3b", 0, 0, 0.5], ["O", "18f", 0.0015, 0.4144, 0.2496]], "relaxed_in": "r²SCAN+U (U = 1 eV on Pu)", "starting_structure": "a calculated one from the Alexandria database"}, "ground_state": {"method": "r²SCAN+U", "program": "dft", "energy_above_hull_meV_per_atom": 240, "magnetic_order": "antiferromagnetic"}, "notes_on_the_results": {"notes": ["In 10²¹ V/m², Vzz comes out as +0.28 (asymmetry 0.48) at Pu. That isn't given as a value, since the f shell may be partly filled, and this calculation can't be relied on for which of its orbitals are filled.", "By Löwdin's projections, Nb's d orbitals hold 2.95 electrons, and dxy + dx²−y² − (dxz + dyz)/2 − dz² is −0.01, with z along the axis of Vzz. These counts move charge from anions to cations, so they compare only between sites with like neighbours, and to about 0.03 electron. A positive imbalance makes Vzz more positive, but uneven p orbitals, which aren't counted, often outweigh it.", "The remaining notes are on the crystal's structure and ground state.", "The ground state's moments on plutonium are the spins alone, without the orbital moments that spin–orbit coupling brings. The real moments on plutonium, and their order, may be quite different, or they may vanish.", "The electrons with a U may settle in several states, and this is the lowest that a search found in this cell."]}, "run_times": {"this_property": ["r²SCAN+U single point with electric field gradients (16 atoms, 200 k-points, spin-polarised): 31 s on 16 vCPUs (Intel Xeon).", "r²SCAN+U single point (16 atoms, 200 k-points, spin-polarised): 52 s on 16 vCPUs (Intel Xeon).", "Together these used 22 vCPU-minutes."]}}